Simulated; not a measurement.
{"formula": "Fe2CoGa", "space_group": "F-43m", "property": "relaxed structure and ground state", "method": {"name": "LAK", "program": "VASP 6.6.1", "in_general": "The crystal is relaxed with density functional theory in VASP, a plane-wave PAW code, using LAK, a meta-GGA functional, with spin. DFT starts from a learned potential's guess (PET-MAD or PET-OMat) where that lies near the starting structure, and from the starting structure too where the guess goes far. A few collinear magnetic orders are tried wherever a moment survives, and the relaxation keeps the starting symmetry unless such an order lowers it. All this is at 0 K, for perfectly ordered crystals, without zero-point energy, spin–orbit coupling, a Hubbard U or long-range dispersion forces. VASP gives the energies, forces and stresses, and our own optimiser moves the atoms and the cell, with the stress corrected for the finite cutoff."}, "structure": {"cell": {"a": 5.872}, "sites": [["Fe", "4a", 0, 0, 0], ["Fe", "4c", 0.25, 0.25, 0.25], ["Co", "4b", 0.5, 0.5, 0.5], ["Ga", "4d", 0.75, 0.75, 0.75]], "relaxed_in": "LAK", "starting_structure": "a calculated one from the Materials Project", "before_relaxation": {"space_group": "F-43m", "cell": {"a": 5.711}, "sites": [["Fe", "4a", 0, 0, 0], ["Fe", "4c", 0.25, 0.25, 0.25], ["Co", "4b", 0.5, 0.5, 0.5], ["Ga", "4d", 0.75, 0.75, 0.75]]}}, "values": {"volume_Å3_per_atom": 12.66, "density_g_per_cm3": 7.88, "formation_energy_eV_per_atom": -0.036, "band_gap_eV": 0.0, "magnetic_order": "ferromagnetic", "net_spin_moment_μB_per_formula_unit": 7.13, "largest_atomic_spin_moment_μB": 3.0}, "notes_on_the_results": {"notes": ["Relaxed Fe₂CoGa: space group F-43m, 4 atoms in the primitive cell, 12.66 Å³ per atom, 7.88 g/cm³", "Neighbours: Fe1 has 4 Fe at 2.54 Å, 4 Ga at 2.54 Å and 6 Co at 2.94 Å. Fe2 has 4 Fe at 2.54 Å, 4 Co at 2.54 Å and 6 Ga at 2.94 Å. Co has 10 Fe (4 at 2.54 and 6 at 2.94 Å) and 4 Ga at 2.54 Å. Ga has 10 Fe (4 at 2.54 and 6 at 2.94 Å) and 4 Co at 2.54 Å.", "Formation energy: −0.036 eV per atom, from ferromagnetic bcc Fe (space group Im-3m), ferromagnetic fcc Co (space group Fm-3m; LAK puts this form 66 meV per atom lower than hcp Co) and α-Ga (space group Cmce).", "Magnetism: ferromagnetic, with a net moment of 7.13 μB per formula unit (μ₀M = 1.641 T). The moments within atomic spheres, whose radii are about 0.4 of each atom's shortest bond and so grow with it, are Fe1 2.88, Fe2 3.00, Co 1.86, Ga −0.06 μB.", "This is the lowest state found from 12 collinear starts. On the structure relaxed from parallel spins, rougher runs with fewer k-points give the states these energies in meV per Fe or Co atom, by the share of pairs that are opposed: parallel, 0; 1/4 of Fe1–Fe2 at 2.54 Å, 1/4 of Co–Fe2 at 2.54 Å and 1/3 of Co–Fe1 at 2.94 Å, +96; 1/4 of Fe1–Fe2 at 2.54 Å, 1/4 of Co–Fe2 at 2.54 Å and half of Co–Fe1 at 2.94 Å, +133; Co opposed to Fe (none of Fe1–Fe2 at 2.54 Å, all of Co–Fe2 at 2.54 Å and all of Co–Fe1 at 2.94 Å), +257; all of Fe1–Fe2 at 2.54 Å, none of Co–Fe2 at 2.54 Å and all of Co–Fe1 at 2.94 Å (1.4 to 3.3 μB on Fe), +288. With each relaxed and with the full k-points, the best other state of short period lies 116 meV per Fe or Co atom higher. An order that turns over less often, as with two layers up and two down, or unevenly, as with one spin in four, lies closer to parallel spins, at +59 meV per Fe or Co atom with the full k-points, but isn't counted as the best other state. The list leaves out further states, from +223 up.", "Band gap (LAK): none, so it is a metal. The density of states at the Fermi level, averaged over about 0.1 eV, is 0.82 per eV per atom. Its spin polarisation is 64%, in favour of the minority spin."]}, "run_times": {"this_calculation": ["The learned potential PET-OMat, first guess at the structure, which DFT may not use (4 atoms): 11 s on 4 vCPUs (AMD EPYC).", "VASP, LAK single point, 12 runs (light settings): from 63 s (4 atoms, 5×5×5 k-mesh, spin-polarised) to 1.9 h (8 atoms, 256 k-points, spin-polarised) on 4 vCPUs (Intel Xeon), summing to 3.5 h.", "VASP, LAK single point, 3 runs (spin-polarised): from 12 min (8 atoms, 500 k-points) to 42 min (16 atoms, 240 k-points) on 16 vCPUs, summing to 71 min.", "The learned potential PET-OMat, finite-difference Hessian to precondition DFT's relaxation, 9 runs: from 8 s (4 atoms) to 13 s (16 atoms) on 4 vCPUs, summing to 1.7 min.", "VASP, LAK relaxation (4 atoms, 432 k-points, spin-polarised, 5 steps): 7.2 min on 4 vCPUs (Intel Xeon).", "VASP, LAK relaxation, 7 runs (spin-polarised): from 8.4 min (4 atoms, 13×13×13 k-mesh, 3 steps) to 1.9 h (16 atoms, 108 k-points, 9 steps) on 16 vCPUs, summing to 4.2 h.", "VASP, LAK relaxation (16 atoms, 240 k-points, spin-polarised, 4 steps): 71 min on 32 vCPUs (AMD EPYC).", "VASP, LAK single point with band energies (4 atoms, 13×13×13 k-mesh, bands at 96 k-points, spin-polarised): 4.7 min on 16 vCPUs (Intel Xeon).", "Together these used 140 vCPU-hours."]}}